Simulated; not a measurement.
{"film": "amorphous Ga–Zn oxide (Ga:Zn = 1:1)", "defect": "one H in an oxygen vacancy", "series": "Single H atoms in oxygen vacancies in amorphous Ga–Zn oxide (Ga:Zn = 1:1), from site to site", "method": "Plane-wave PAW DFT in our DFT code, at the one k-point (¼, ¼, ¼) and at the film's own fixed lattice. r²SCAN found the structures, with the middle of a smooth cutoff at 330 eV in the searches and then at 540 eV. HSE06, DD-PBE0 and HISS are single points at those structures, at 510 eV. DD-PBE0 has 1/ε∞ = 0.306 of exact exchange, by the film's calculated ε∞, and HISS is a double range-separated hybrid. An even number of electrons was relaxed without spin, and then tested for a lower magnetic state in r²SCAN, but in the hybrids only at saddles with a narrow gap. \"HSE06, relaxed\" is no single point, but has each structure converged again in HSE06. At each charge DFT relaxed starting structures about the site, and for a full shell that stayed there a learned potential proposed more. The lowest form at the site was taken, which needn't be the lowest in the cell. Where hops were searched, it then settled, step by step, into any lower minimum that it reaches with its electrons kept, either over less than 0.2 eV or, if that minimum is no hop away, by a way no higher than its lowest hop. Values are for the settled form unless they say otherwise. Only forms with the H on metal were searched, and a hydroxyl beside trapped electrons may lie lower. Further electrons count as the defect's if a metal within 4.2 Å of the H has a good share of them, so their trap may be a new bond beside it. Some starts at −1 moved metals or an O by 1 to 3 Å to make room for one, and how fast such a form arises is unknown. The learned potential followed up only the first round of those starts, and only where that gave a new or lower form. A formation energy has the Fermi level at the conduction edge, counts O from ½O₂ and H from ½H₂ at rest, and has Kumagai and Oba's correction for a charge's images. A level (q/q′) is the Fermi level at which those charges tie. Levels are counted from the same method's conduction edge in the perfect cell, with its atoms at rest, so a negative one is in the gap and a positive one in the band. That edge is at Γ, from a 2×2×2 mesh. Electrons that spread over more than a quarter of the atoms are the band's, and give no value. Atoms' shares and charges, lengths and harmonic wavenumbers are r²SCAN's. A free energy adds the ideal gas and three modes for each atom that comes or goes, and no other change in the film's vibrations or edges. To see whether the glass itself had relaxed, each full shell's form was undone, with any missing O put back in the best of up to 25 holes. A form one hop away wasn't, and may include such a gain. It's the end of one of the lowest few hops, and others may end lower. In, Ga and Zn count as bonded to O within 2.65, 2.35 and 2.5 Å, and to H within 2.45, 2.2 and 2.25. A bond to O is broken or made if it passes that by 0.15 Å on both sides. Coordinates are in Å from the O, the vacant site, the H or the middle of two H.", "film's_making": "The film is modelled by 8 cubic, periodic and stoichiometric cells of 162 atoms, with no surface and no hydrogen of their own. A learned potential cooled each from a melt, at 10 K/ps from 1,900 to 700 K, at no pressure. r²SCAN relaxed the cells to zero pressure, though a cube keeps a shear stress of about 1 GPa, and aged them: it put a vacancy (neutral, and +2) or a proton at each O, or a hydride beside each metal atom, relaxed, undid that and relaxed again, and kept any form that was over 0.04 eV lower with no O–O or metal–metal bond. A wider search can still find lower ones. A sputtered or ALD film isn't made so, and its structure may differ.", "known_errors": "At 34 sites r²SCAN's search was repeated with twice the effort and another seed. Of their 60 forms, 49 kept their energy within 0.05 eV. Seven came out lower, by up to 0.4 eV (about 30% of r²SCAN's gap), and four higher, by up to 0.75. Forms in five compositions were relaxed again in cells eight times as large, in r²SCAN at the lower cutoff and with no new search. Some bare vacancies then gave their electrons to the band, and fell by 0.4 to 1.5 eV (30% of r²SCAN's gap or more), so the small cell can hold forms that a film wouldn't. They were all three neutral ones whose filled level lay within 0.3 eV of the conduction edge, three of 13 from there to 0.7, and seven of nine at +1 within 0.6, but none of 13 deeper forms. With electrons kept at the defect, 39 levels moved by 0.05 eV (root mean square; 4% of that gap), and 81 formation energies by 0.06, but 20 others, in which more than five atoms move over 0.5 Å, by 0.18 (15%). At the same structures, 16 r²SCAN levels differed in VASP by 0.04 eV, and 40 formation energies by 0.07 (root mean squares; 3 and 5% of the gap). From each method's conduction edge, 29 levels lay on average 0.57 eV higher in r²SCAN than in the RPA with G₀W₀'s edge, and 0.40 higher in HSE06 (19 and 14% of G₀W₀'s gap). DD-PBE0's and HISS's differed from the RPA's by 2 and 5% of it (root mean squares), though their gaps are 17% wider. Those tests were made before starts that rearrange the film were added at −1. With about twice the starts, that form's energy then stayed within 0.05 eV at 11 of 16 sites, fell at two, by up to 0.7 eV (about half of r²SCAN's gap), and rose at three, by up to 0.5. In cells eight times as large, 20 forms with two electrons trapped beside one H were relaxed again too. Five of the nine whose filled level lay over r²SCAN's conduction edge or within 0.3 eV of it gave them to the band, but none of 11 deeper ones. With their electrons kept, their levels moved by 0.05 eV (root mean square; 3% of r²SCAN's gap). ", "lab_check": "We found no measured thermodynamic level or formation energy of this defect in an amorphous film, so those and their trends with composition are unchecked. In crystalline ZnO, r²SCAN makes H on an O site a shallow donor, as is observed. Five of hydrogen's harmonic wavenumbers in crystalline ZnO and In₂O₃ were 5.3% from measured ones in r²SCAN (root mean square, with the stretches' anharmonicity taken out), which just misses our bar of 5%. This defect's two were 8% low and 5% high. HSE06's gap of amorphous InGaZnO₄ is 21% under measured ones, and DD-PBE0's and HISS's are 8 to 9% over.", "cell": {"atoms": "Ga36 Zn36 O90", "side_Å": 12.7, "film's_density_g/cm³": 5.17}, "site": "cell 5, site 148 (Ga2Zn), an O that was chosen at random, apart from its cell's others", "that_O_in_the_perfect_film": {"its_metals_(and_how_many_O_each_has)": "Ga at 1.83 Å (4 O), Ga at 1.84 Å (4 O), Zn at 2.05 Å (4 O)", "Bader_charge_e": -1.3, "electron's_potential_energy_over_the_mean_at_O_eV": -0.21, "atoms_within_3.5_Å_xyz": "O 0.00 0.00 0.00; Ga -1.17 0.76 1.19; Ga 1.24 -1.12 0.77; Zn -0.10 0.13 -2.04; O -2.03 -0.35 -1.94; O 0.96 -2.73 -0.10; O -0.13 1.84 2.26; O -2.03 -0.46 2.25; O 1.32 -0.89 2.63; O 2.64 1.52 -0.63; O -2.71 1.66 0.49; O 3.06 -0.99 0.42; O -0.68 3.25 -0.66; O 0.33 1.88 -2.82"}, "cell's_gap_eV": {"r²SCAN": 1.92, "HSE06": 3.17, "DD-PBE0": 4.44, "HISS": 4.1, "HSE06, relaxed": 3.19}, "calculated_static_permittivity_in_the_correction": 10.8, "charges": [{"charge": "+1", "starting_structures": "29", "hydrogen_is": "H on metal", "hydrogen": [{"nearest_O_Å": 2.761, "its_metals": "Ga at 1.54 Å (3 O)", "Bader_charge_e": -0.36}], "from_the_chosen_site_Å": 0.33, "film's_change": {"furthest_move": "Zn by 1.52 Å", "move_over_0.5_Å": "3 Zn, 2 Ga and 3 O", "bonds_broken": "1 Ga–O and 3 Zn–O", "bonds_made": "2 Ga–O and 3 Zn–O"}, "atoms_within_3.5_Å_xyz": "H 0.00 0.00 0.00; Ga -0.91 0.57 1.11; O -1.67 -0.34 -2.18; O 0.22 1.75 2.14; O -1.75 -0.58 2.25; O -2.46 1.54 0.43; Zn 1.31 2.61 0.44; Ga 1.91 -1.96 1.12; O 1.28 -2.74 -0.37; O 2.77 1.44 -0.52; O 1.47 -1.06 2.66; O -0.24 3.18 -0.46; Ga -2.83 0.92 -1.46; Zn -0.30 0.53 -3.39; O -1.86 -2.94 0.17", "H's_wavenumbers_cm⁻¹": [1981, 616, 579], "formation_energy_eV": {"r²SCAN": 3.7, "HSE06": 3.82, "DD-PBE0": 4.38, "HISS": 4.41, "HSE06, relaxed": 3.83}, "of_which_the_images'_correction_in_r²SCAN_eV": 0.12, "a_lower_form_one_hop_away": {"hop": "from H on metal to a hydroxyl", "barrier_in_r²SCAN_eV": 1.49, "formation_energy_eV": {"r²SCAN": 3.37, "HSE06": 3.45, "DD-PBE0": 4.04, "HISS": 4.1, "HSE06, relaxed": 3.47}}, "to_add_for_a_free_energy_eV": {"note": "Those two gases can't be in equilibrium together. In H₂, water sets a far lower potential for O, which wasn't calculated."}}, {"charge": "0", "starting_structures": "10, of which 4 gave electrons to the conduction band", "hydrogen_is": "H on metal", "hydrogen": [{"nearest_O_Å": 2.542, "its_metals": "Ga at 1.55 Å (3 O)", "Bader_charge_e": -0.35}], "trapped_electrons": {"of_the_highest_filled_level": "Ga with 3 O has 37% (and gains 0.61 e)"}, "from_the_chosen_site_Å": 0.69, "film's_change": {"furthest_move": "Zn by 1.57 Å", "move_over_0.5_Å": "2 Zn and 3 O", "bonds_broken": "2 Ga–O and 1 Zn–O", "bonds_made": "1 Ga–O and 2 Zn–O"}, "trapped_electrons'_Kohn–Sham_level_eV": {"r²SCAN": -0.38, "HSE06": -1.01, "DD-PBE0": -2.12, "HISS": -1.61, "HSE06, relaxed": -1.02}, "formation_energy_eV": {"r²SCAN": 4.6, "HSE06": 4.52, "DD-PBE0": 4.58, "HISS": 4.83, "HSE06, relaxed": 4.51}}, {"charge": "−1", "starting_structures": "67, of which 6 gave electrons to the conduction band, 4 trapped their charge elsewhere in the film and 1 went to another place or bonding", "hydrogen_is": "H on metal", "hydrogen": [{"nearest_O_Å": 2.616, "its_metals": "Ga at 1.65 Å (2 O), Zn at 1.73 Å (3 O)", "Bader_charge_e": -0.48}], "trapped_electrons": {"of_the_highest_filled_level": "Ga with 3 O has 14% (and gains 0.66 e), Ga with 2 O has 12% (and gains 0.71 e)", "closest_of_those_metals": "Ga–Ga at 2.52 Å, against 3.10 in the perfect film"}, "from_the_chosen_site_Å": 1.76, "film's_change": {"furthest_move": "O by 0.85 Å", "move_over_0.5_Å": "3 O, 2 Ga and 1 Zn", "bonds_broken": "2 Ga–O", "bonds_made": "1 Ga–O"}, "atoms_within_3.5_Å_xyz": "H 0.00 0.00 0.00; Ga -0.06 -0.46 1.58; Zn -1.07 0.54 -1.25; O -0.12 -0.50 -2.56; O 1.85 -0.52 1.80; Ga 2.63 0.14 0.23; O -0.09 -2.33 1.38; O 1.60 2.09 0.85; O 2.32 0.85 -1.43; O -0.58 2.37 -1.57; O -2.86 0.03 -0.52; Zn 1.24 2.45 -1.02; Ga 1.51 0.20 -2.94; Zn -0.85 -2.33 -2.33; O 2.92 -1.71 -0.41; Ga -1.89 0.84 2.71; Zn 1.65 -3.01 0.63", "H's_wavenumbers_cm⁻¹": [1780, 879, 618], "trapped_electrons'_Kohn–Sham_level_eV": {"r²SCAN": -1.46, "HSE06": -2.36, "DD-PBE0": -3.53, "HISS": -3.09, "HSE06, relaxed": -2.33}, "formation_energy_eV": {"r²SCAN": 4.13, "HSE06": 3.76, "DD-PBE0": 3.31, "HISS": 3.67, "HSE06, relaxed": 3.73}, "of_which_the_images'_correction_in_r²SCAN_eV": 0.08, "to_add_for_a_free_energy_eV": {"note": "Those two gases can't be in equilibrium together. In H₂, water sets a far lower potential for O, which wasn't calculated."}}], "level_(+1/−1)_from_the_conduction_edge_eV": {"r²SCAN": 0.21, "HSE06": -0.03, "DD-PBE0": -0.53, "HISS": -0.37, "HSE06, relaxed": -0.05}, "that_level_with_the_lower_forms_one_hop_away_eV": {"r²SCAN": 0.38, "HSE06": 0.15, "DD-PBE0": -0.37, "HISS": -0.22, "HSE06, relaxed": 0.13}, "stable_charge_at_the_conduction_edge,_before_any_hop": {"r²SCAN": "+1", "HSE06": "−1", "DD-PBE0": "−1", "HISS": "−1", "HSE06, relaxed": "−1"}, "those_methods_agree_on_it": false, "formation_energy_of_this_site's_vacancy_with_no_H,_before_any_settling_elsewhere,_by_charge_eV": {"+2": {"r²SCAN": 5.05, "HSE06": 5.39, "DD-PBE0": 6.43, "HISS": 6.35, "HSE06, relaxed": 5.43}, "0": {"r²SCAN": 3.57, "HSE06": 3.4, "DD-PBE0": 3.49, "HISS": 3.78, "HSE06, relaxed": 3.39}}, "energy_of_filling_it_from_H₂,_for_each_H,_with_electrons_at_the_conduction_edge_eV": {"from charge 0 to +1": {"r²SCAN": 0.13, "HSE06": 0.42, "DD-PBE0": 0.88, "HISS": 0.63, "HSE06, relaxed": 0.44}, "from charge +2 to +1": {"r²SCAN": -1.35, "HSE06": -1.57, "DD-PBE0": -2.05, "HISS": -1.94, "HSE06, relaxed": -1.6}}, "notes": ["At charge 0, in r²SCAN, the highest filled level lies over the conduction edge or within 0.6 eV of it, so in a larger cell the band may take its electrons.", "In HSE06 and relaxed HSE06, the other charge is the stable one after that hop."], "note_on_the_runs": "A run of rough relaxations has up to four, with the time of all and the steps of the longest.", "run_times": ["rough r²SCAN relaxations of a search, in our DFT code, 58 runs (162 atoms): 54 to 1,789 s each on 4 vCPUs (AMD EPYC, Intel Xeon).", "relaxations with a learned potential, and not DFT, 3 runs (162 atoms): 4 to 5 s each on one shared H100.", "r²SCAN relaxation and single point, in our DFT code, 6 runs (162 atoms): 185 to 481 s each on 8 vCPUs (AMD EPYC, Intel Xeon).", "single points in HSE06, DD-PBE0, HISS, with the search for lower states, in our DFT code, 4 runs (162 atoms): 45 to 114 s each on one H100.", "HSE06 relaxation and single point, in our DFT code, 4 runs (162 atoms): 21 to 53 s each on one H100.", "r²SCAN force constants by finite differences, in our DFT code, 3 runs (162 atoms): 206 to 586 s each on 8 vCPUs (AMD EPYC, Intel Xeon).", "the molecule O₂ in each method, in our DFT code (2 atoms): 79 s on one H200.", "the molecule H₂ in each method, in our DFT code (2 atoms): 50 s on one H200.", "single points in r²SCAN, HSE06, DD-PBE0, HISS, with the search for lower states, in our DFT code (162 atoms): 117 s on one H100.", "single points in HSE06, with the search for lower states, in our DFT code (162 atoms): 39 s on one H100."]}